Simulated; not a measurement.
{"formula": "C2H2BNF4", "space_group": "P2_1", "property": "band gap", "method": {"name": "HSE06, without phonons or spin–orbit coupling, but for the values that name the coupling", "program": "dft", "known_error": "In our tests on crystals of molecules or rare-gas atoms, HSE06's gap was 2 to 4.6 eV narrower than our G₀W₀'s and 3.8 narrower than one measured band gap, though 0.3 above one edge of absorption."}, "notes": ["HSE06's band edges were sought on its k-mesh, at points where the ground state's bands lie at or near their edges, and where its own levels pointed to a narrower gap. So a place that symmetry doesn't fix is usually taken from those bands, and is only rough.", "Coordinates of k are in the reciprocal axes of the conventional cell."], "structure": {"cell": {"a": 5.067, "b": 5.498, "c": 7.623, "beta": 94.83}, "sites": [["C", "2a", 0.0458, 0, 0.2077], ["C", "2a", 0.2487, 0.8129, 0.2376], ["H", "2a", -0.0298, 0.0451, 0.3336], ["H", "2a", 0.1341, 0.1589, 0.1504], ["B", "2a", 0.371, 0.9581, 0.7212], ["N", "2a", 0.4057, 0.6649, 0.2595], ["F", "2a", 0.1552, 0.4102, 0.9072], ["F", "2a", 0.162, 0.0531, 0.6156], ["F", "2a", 0.3049, 0.9096, 0.8887], ["F", "2a", 0.4826, 0.7594, 0.6457]], "relaxed_in": "r²SCAN+rVV10", "starting_structure": "a measured one from the Crystallography Open Database"}, "values": {"band_gap_eV": 7.92, "gap_type": "indirect", "valence_top_at": "zone-boundary point k = (0, 0, 0.5)", "conduction_bottom_at": "near k = (0.23, 0.01, 0.16)", "least_direct_gap_eV": 7.97, "least_direct_gap_at": "near k = (0.11, 0, 0.31)", "band_gap_with_spin_orbit_eV": 7.92}, "ground_state": {"method": "r²SCAN+rVV10", "program": "dft", "energy_above_hull_meV_per_atom": 282, "band_gap_eV": 6.43, "magnetic_order": "none"}, "notes_on_the_results": {"notes": ["Spin–orbit coupling doesn't change the gap in r²SCAN on this structure, and so is taken not to change HSE06's.", "The remaining notes are on the crystal's structure and ground state.", "Its volume ends 9% smaller than in the measured structure from which it began. The calculation leaves out thermal and zero-point expansion."]}, "run_times": {"this_property": ["HSE06 single point with band energies (20 atoms, 30 k-points, bands at 8 k-points): 21 s on 16 vCPUs (AMD EPYC).", "r²SCAN single point (20 atoms, 48 k-points): 8 s on 4 vCPUs (AMD EPYC).", "r²SCAN single point (20 atoms, 200 k-points): 12 s on 16 vCPUs (AMD EPYC).", "r²SCAN single point with band energies, 2 runs (20 atoms, 48 k-points): 8 s (bands at 49 k-points) and 14 s (bands at 114 k-points) on 16 vCPUs (AMD EPYC).", "r²SCAN+SOC single point with band energies (20 atoms, 48 k-points, with a search for the band edges over many further k-points): 34 s on 16 vCPUs (AMD EPYC).", "Together these used 24 vCPU-minutes.", "Of these, the runs added for a study of the band edges with spin–orbit coupling (methods run: r²SCAN, r²SCAN+SOC) used 19 vCPU-minutes.", "A calculation may also rest on runs that weren't added for it."]}}